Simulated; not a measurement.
{"formula": "FeCr2O8(NO2)", "space_group": "C2/m", "property": "magnetocrystalline anisotropy and orbital moments", "method": {"name": "r²SCAN with spin–orbit coupling, in the projected form, by second variation", "program": "dft", "known_error": "On insulators with first-row d³ or high-spin d⁵ ions in our tests, it missed the measured anisotropy by up to 0.35 meV per magnetic atom. On eight of those in the DFT code, second variation missed by up to 0.13 meV, which was half of that crystal's measured value, and gave the wrong sign for one with a tiny anisotropy. r²SCAN has no unique form for spins that can tilt. On 60 random magnets with small cells, in the DFT code but with older PAW data and coarser k-meshes, the spin–orbit part in its multicollinear form, which we trust less, differed from the projected form's by a median of 21%, and had the other sign for 6. In the projected form, second variation came within 10% of self-consistent runs for 56 of the 58 of those that had both."}, "notes": ["In the calculated order, spins are opposed in all of the Fe–Fe pairs at 5.06 Å and in none at 5.53 Å. The real crystal's pattern can be another.", "The anisotropy is for 0 K, and includes the dipolar energy. We haven't tested the orbital moments against measurements.", "An element's sites are numbered as they come in the structure.", "The remaining notes are on the crystal's structure and ground state.", "In our tests on oxides, the gap in r²SCAN with a U missed measured ones by 0.5 eV on average, and was about as often too wide as too narrow.", "r²SCAN+U+rVV10 can choose the wrong magnetic order, or give one to a crystal that really has none."], "caution": "Some of these results are doubtful; see the notes after them.", "values": {"anisotropy_constant_MJ_per_m3": 0.062, "anisotropy_energy_meV_per_magnetic_atom": 0.067, "easy_axis": "[0.98 0 1]", "hard_axis": "[−0.79 0 1]", "direction_is_clear_of_the_known_error": false, "orbital_moments_μB": {"spins along [0.98 0 1]": {"Fe": 0.015}, "spins along b": {"Fe": 0.013}}}, "structure": {"cell": {"a": 8.475, "b": 5.535, "c": 7.637, "beta": 104.39}, "sites": [["Fe", "2a", 0, 0, 0], ["Cr", "4i", 0.4046, 0, 0.2003], ["N", "2c", 0, 0, 0.5], ["O", "4i", 0.1343, 0, 0.5611], ["O", "4i", 0.2415, 0, 0.0313], ["O", "4i", 0.3497, 0, 0.3843], ["O", "8j", -0.0145, 0.2513, 0.8085]], "relaxed_in": "r²SCAN+U+rVV10 (U = 2.5 eV on Fe and 1 eV on Cr)", "starting_structure": "a calculated one from the Alexandria database"}, "ground_state": {"method": "r²SCAN+U+rVV10", "program": "dft", "energy_above_hull_meV_per_atom": 65, "magnetic_order": "antiferromagnetic"}, "notes_on_the_results": {"notes": ["Spin–orbit coupling is added to the collinear state by second variation. In r²SCAN the spin moments within atomic spheres are Fe ±3.88, O2 ±0.03, O4 ±0.07 μB. This calculation leaves out the U, so its moments and gap differ from the ground state's. Without spin–orbit coupling, and on a rough k-mesh, the gap is about 1.7 eV.", "The easiest direction comes out as [0.98 0 1]. Spins along b cost 0.067 meV per magnetic atom more, and along [−0.79 0 1], the hardest, 0.149. The barrier between the first two is K = 0.062 MJ/m³. In our tests on insulators semilocal functionals have missed by as much as this K, so which direction is easiest is in some doubt.", "In meV per magnetic atom, the energy along b less that along [0.98 0 1] is made of +0.085 from spin–orbit coupling in second variation and −0.018 from the dipolar fields between the atoms (without a sample's shape). Half the change in each element's spin–orbit energy is Fe +0.063, Cr +0.020, N +0.000, O +0.000. That splits what two elements cause together equally between them, and would add up to the first part if second order were exact.", "Orbital moments are means over a site's atoms, projected on orthogonalised (Löwdin) atomic orbitals, in second variation, and positive where parallel to the atom's spin.", "The dipolar part is summed over the spin density of the run without spin–orbit coupling. It leaves out each atom's field on itself, taking an atom to be all the points that lie nearest to it. With touching spheres as the atoms, it would be −0.016 meV per magnetic atom, in place of −0.018.", "In its projected form, r²SCAN sees the spin density only along the direction that is being tested, so a tilt of the spins away from that direction has no exchange field.", "The finest k-mesh has 288 points, with a smearing of 0.05 eV. The directions are compared by their free energies at that smearing. The PAW data and the cutoff, of 594 eV, are the defaults of the DFT code."]}, "run_times": {"this_property": ["r²SCAN single point (28 atoms, 36 k-points, spin-polarised): 17 s on 4 vCPUs (Intel Xeon).", "NumPy and SciPy, dipolar sum over the spin density: 11 s on 4 vCPUs (Intel Xeon).", "r²SCAN single point with force-theorem magnetic anisotropy, continued from the converged state, 2 runs (28 atoms, 36 k-points, spin-polarised): 83 s and 4.3 min (288-point k-mesh for the non-self-consistent bands) on 4 vCPUs (Intel Xeon).", "Together these used 25 vCPU-minutes."]}}